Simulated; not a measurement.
{"formula": "AlTaCl8", "space_group": "Cmcm", "property": "orbital make-up of the electronic states", "method": {"name": "r²SCAN+rVV10, with Löwdin's projections of the states", "program": "our DFT code", "known_error": "In our tests on 61 crystals, our DFT code and VASP agreed within 0.05 eV on a centre and 1 point on a share nine times in ten, but another choice of orbitals often changes a share by 10 to 60% of itself, and typically moves a centre by 0.1 eV, or by 0.3 for an early metal's d and 0.7 for a metal's p."}, "notes": ["Our DFT code projects the states on free atoms' orbitals, made orthogonal by Löwdin's method, and our own script averages over energy, so counts and shares are approximate.", "A shell's centre is the mean energy of the middle 80% of its filled states, over all its element's atoms, and its marks are the means around their 10% and 90% points. Its count includes its share of the bonds, so a formally empty shell has one too.", "Energies are from the valence-band top, and states are counted down to −17 eV. A shell may have gaps between its marks, so its centre is a mean and needn't be a level. Weight in a distant band can pull a mark far out, and the centre too.", "The shares of the highest filled and the lowest empty state are means over any states that are degenerate with them. Those within 0.3 eV can differ, since a flatter band nearby can outweigh that state.", "The rest of the states lies in shells that aren't named, such as most elements' outer s, or in no orbital, as between the atoms. Most metals' empty p shells aren't projected on, so their neighbours' counts and shares take in part of that weight.", "These states are calculated without spin–orbit coupling, which would split Ta 5d.", "The remaining notes are on the crystal's structure and ground state.", "In a crystal of molecules, the gap in r²SCAN+rVV10 was typically 35 to 45% narrower than by G₀W₀ in our tests."], "structure": {"cell": {"a": 7.699, "b": 17.07, "c": 8.136}, "sites": [["Al", "4c", 0, 0.1847, 0.25], ["Ta", "4c", 0, 0.3905, 0.25], ["Cl", "8f", 0, 0.1194, 0.0323], ["Cl", "8f", 0, 0.3699, 0.5303], ["Cl", "8g", 0.2145, 0.2712, 0.25], ["Cl", "8g", 0.2244, 0.4739, 0.25]], "relaxed_in": "r²SCAN+rVV10", "starting_structure": "a calculated one, made by putting other elements into a structure from the Materials Project or the Crystallography Open Database and relaxing it with the learned potential PET-OMat"}, "values": {"filled_shells": {"Al 3p": {"electrons_per_atom": 1.5, "centre_eV": null, "lower_mark_eV": null, "upper_mark_eV": -1.3}, "Ta 5d": {"electrons_per_atom": 3.3, "centre_eV": null, "lower_mark_eV": null, "upper_mark_eV": -2.0}, "Cl 3p": {"electrons_per_atom": 5.3, "centre_eV": -1.8, "lower_mark_eV": -3.7, "upper_mark_eV": -0.4}}, "shares_within_0.3_eV_of_the_valence_band_top_percent": {"Cl 3p": 99, "the rest": 1}, "shares_within_0.3_eV_of_the_conduction_band_bottom_percent": {"Ta 5d": 69, "Cl 3p": 27, "the rest": 4}, "shares_of_the_highest_filled_state_percent": {"Cl 3p": 99}, "shares_of_the_lowest_empty_state_percent": {"Ta 5d": 69, "Cl 3p": 25, "the rest": 5}}, "ground_state": {"method": "r²SCAN+rVV10", "program": "our DFT code", "energy_above_hull_meV_per_atom": 23, "magnetic_order": "none"}, "notes_on_the_results": {"notes": ["Part of Al 3p lies far down, among the s bands, which pull its lower mark down to −14.6 eV, and can pull its centre too, which comes out at −7.42 eV, so neither is given as a value.", "Part of Ta 5d lies far down, among the s bands, which pull its lower mark down to −11.9 eV, and can pull its centre too, which comes out at −3.83 eV, so neither is given as a value."]}, "run_times": {"this_property": ["Our DFT code, r²SCAN+rVV10 single point with density of states (20 atoms, 48 k-points, 448-point k-mesh for the density of states): 44 s on 16 vCPUs (Intel Xeon)."]}}